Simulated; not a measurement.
{"formula": "BaPd6Ga4", "space_group": "P-6m2", "property": "plasma frequency and Fermi velocity", "method": {"name": "r²SCAN", "program": "The DFT code and BoltzTraP2 26.3.1", "known_error": "In our tests on 28 metals, its plasma frequencies missed the measured ones by 13% in the median and were mostly too high, most of all in the magnets Fe and FeSn, at 1.7 and 2.6 times the measured."}, "notes": ["BoltzTraP2 interpolated the bands from 252 irreducible k-points. The sums over the Fermi surface are at 300 K, without spin–orbit coupling. The plasma frequency is Drude's, unscreened. All electrons are taken to have one mean free path λ, which isn't calculated. Correlations that make electrons heavier are left out."], "values": {"plasma_frequency_eV": 3.65, "rms_fermi_velocity_1e5_m_per_s": 4.61, "resistivity_times_mean_free_path_1e-16_ohm_m2": 19.0, "lowest_plasma_frequency_eV": 3.57, "highest_plasma_frequency_eV": 3.81, "resistivity_times_mean_free_path_along_best_axis_1e-16_ohm_m2": 16.2, "resistivity_times_mean_free_path_along_worst_axis_1e-16_ohm_m2": 20.8}, "structure": {"cell": {"a": 7.38, "c": 4.004}, "sites": [["Ba", "1a", 0, 0, 0], ["Pd", "3j", 0.5329, 0.4671, 0], ["Pd", "3k", 0.2042, 0.7958, 0.5], ["Ga", "1c", "1/3", "2/3", 0], ["Ga", "3k", 0.7945, 0.2055, 0.5]], "relaxed_in": "r²SCAN", "starting_structure": "a calculated one from the Alexandria database"}, "ground_state": {"method": "r²SCAN", "program": "dft", "energy_above_hull_meV_per_atom": 20, "magnetic_order": "none"}, "notes_on_the_results": {"notes": ["The plasma frequency is 3.57 eV in the ab plane and 3.81 along c, with a root mean square of 3.65. On their own k-mesh, these sums have 0.41 states per eV and atom at the Fermi level.", "The resistivity times λ is 20.8 × 10⁻¹⁶ Ω m² in the ab plane and 16.2 along c, with a harmonic mean of 19.0."]}, "run_times": {"this_property": ["r²SCAN single point with band energies (11 atoms, 270 k-points, bands at 56 k-points): 31 s on 4 vCPUs (AMD EPYC).", "r²SCAN single point with band energies, 4 runs (11 atoms, 270 k-points): from 15 s (bands at 108 k-points) to 38 s (bands at 320 k-points) on 16 vCPUs (AMD EPYC), summing to 1.9 min.", "BoltzTraP2, band interpolation and Boltzmann transport, 3 runs (11 atoms, 5 bands): from 5 s (56 irreducible k-points) to 5 s (252 irreducible k-points) on 4 vCPUs (Intel Xeon), summing to 15 s.", "Together these used 34 vCPU-minutes."]}}